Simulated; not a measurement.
{"material": "YP", "space_group": "Fm-3m (225)", "method": "Plane-wave PAW DFT in our DFT code, on a perfect, fully ordered crystal, which may really be disordered, or stable only at another pressure or temperature. The main method, r²SCAN, relaxed it at 0 K within its space group, and searched its primitive cell for a lower electronic or magnetic state. Its Fermi surface is in r²SCAN, PBEsol, LAK (the meta-GGA of Lebeda, Aschebrock and Kümmel), HSE06 and r²SCAN with spin–orbit coupling, all from that structure and any moments, with no further search. Spin–orbit coupling is left out unless it's named. The interpolated bands were cut into sheets at a row of energies, for a thermal mean at 295 K, and Chambers's formula was summed over the electrons' semiclassical orbits on them, without magnetic breakdown. Except in any section on phonons, the scattering isn't calculated. Every state is assumed to have either the same mean free path λ or the same relaxation time, whose size then cancels from the weak-field Hall coefficient.", "definitions": "The Hall tensor R is that of E = (R B) × J, and is negative for electrons. Its mean is a third of its trace. The Hall density is 1/|eR|, from that mean, and counts the carriers only for a single round pocket. ρλ is the resistivity times an equal path, and its mean is that of the mean conductivity. The Hall mobility is the size of the mean R over the mean resistivity, so in an anisotropic metal it mixes directions. It's left out where the anisotropy is extreme, or puts it above the mobility for every choice of axes. The ballistic conductance is per area of the named plane. x lies along a, y in the plane of a and b, and z at right angles to both.", "tests": "Our tests, as shares of a Hall tensor's largest component (or of 0.5e-10 m³/C, if that is more), for assumed scattering: in the main method, finer meshes and sheets moved about 4,000 metals' tensors at 0 K by a median 0.3%, about one in 100 by over 10%, and the worst by 56%. Our own sum over the triangles stands in for the orbits where the usual sheets failed, where ρλ differs over tenfold between directions, or where the tensors at 0 and 295 K lie very far apart. In PBEsol, VASP with BoltzTraP2 repeated 131 cells of up to 8 atoms within a median 2.5% for equal paths and 5% for equal times, though a tenth were over about 20% off, and the worst 73%. The finer settings moved the mean transverse magnetoresistance at 100 T nm by a median 0.3% of itself and up to 20%, where it's over 0.001%. HSE06's k-mesh is twice as coarse as the others', and neither it nor the phonons' meshes were tested.", "lab_check": "Our Hall coefficients missed their lab check, which was fixed beforehand for equal paths. In 15 nonmagnetic compounds at room temperature, two of them silicides and none an aluminide, the main method's differed from the measured ones by a median 59%, with one sign wrong, and 5 of 14 elements' signs were wrong too. For equal times the compounds' differed by 57%, with no sign wrong. With the phonons' own scattering they differed by 39%, with no sign wrong, in the 14 that gave a value. Most of the measurements are of films or were read off figures, and three doubtful ones were left out. Other studies of three of our worst misses, which we looked for only afterwards, differ from those used by up to tenfold and lie nearer to ours, so these figures may overstate our errors up to twofold.", "series": ["Crystals in Fm-3m with 1 P and 1 X in the primitive cell: Hall coefficients", "Crystals in Fm-3m with 1 Y and 1 X in the primitive cell: Hall coefficients"], "doubts": ["Some of these results are doubtful; see the notes after them."], "with_the_phonons'_scattering": {"method": "The linearised Boltzmann equation was solved at 295 K, at each functional's own 0 K lattice and without spin–orbit coupling, with harmonic phonons and their couplings from density-functional perturbation theory. It leaves out thermal expansion, anharmonicity, defects and all other scattering. The mean free path is ρλ over the resistivity, averaged over three axes.", "doubts": ["Some of these results are doubtful; see the notes after them."], "by_method": {"r²SCAN": {"Hall_coefficient_1e-10_m3_C": -20.7, "resistivity_uohm_cm": 37.8, "mean_free_path_nm": 27.2, "Hall_mobility_cm2_V_s": 55.0, "cell_lengths_A": [5.682, 5.682, 5.682]}, "PBEsol": {"Hall_coefficient_1e-10_m3_C": -0.847, "resistivity_uohm_cm": 19.4, "mean_free_path_nm": 27.9, "Hall_mobility_cm2_V_s": 4.4, "cell_lengths_A": [5.603, 5.603, 5.603]}, "RPBE": {"Hall_coefficient_1e-10_m3_C": -9.5, "resistivity_uohm_cm": 30.9, "mean_free_path_nm": 25.1, "Hall_mobility_cm2_V_s": 31.0, "cell_lengths_A": [5.716, 5.716, 5.716]}}, "the_resistivity's_lab_check": "This method missed its lab check. At room temperature the main method differed from the measured phonon-limited resistivities of 10 compounds by a factor of 1.6 on average (7 too low). Studies of one compound can differ by 70%. It differed from 16 less certain values, most of which include defects' resistance, by a factor of 1.9 on average (15 too low).", "notes_on_the_results": {"doubts": ["In PBEsol the program puts the Hall tensor's numerical error at over 5%."]}}, "Hall_coefficient_at_295_K_for_assumed_scattering_1e-10_m3_C": {"r²SCAN": {"equal_mean_free_paths": -16.6, "equal_relaxation_times": -26.3}, "PBEsol": {"equal_mean_free_paths": -8.74, "equal_relaxation_times": -13.1}, "LAK": {"equal_mean_free_paths": -39.8, "equal_relaxation_times": -57.6}, "HSE06": {"equal_mean_free_paths": -30.4, "equal_relaxation_times": -47.0}, "r²SCAN with spin–orbit coupling": {"equal_mean_free_paths": -18.2, "equal_relaxation_times": -33.3}}, "its_mean_for_equal_paths": {"sign": "All 5 methods with a value have it negative, though they share that assumption.", "range_across_methods_1e-10_m3_C": 31.1, "as_percent_of_their_mean_size": 140.0}, "from_that_mean": {"r²SCAN": {"sign": "as of electrons", "Hall_density_1e22_per_cm3": 0.375, "Hall_density_per_atom": 0.086, "Hall_mobility_for_each_nm_of_path_cm2_V_s": 1.62}, "PBEsol": {"sign": "as of electrons", "Hall_density_1e22_per_cm3": 0.714, "Hall_density_per_atom": 0.164, "Hall_mobility_for_each_nm_of_path_cm2_V_s": 1.42}, "LAK": {"sign": "as of electrons", "Hall_density_1e22_per_cm3": 0.157, "Hall_density_per_atom": 0.036, "Hall_mobility_for_each_nm_of_path_cm2_V_s": 2.02}, "HSE06": {"sign": "as of electrons", "Hall_density_1e22_per_cm3": 0.205, "Hall_density_per_atom": 0.0471, "Hall_mobility_for_each_nm_of_path_cm2_V_s": 1.95}, "r²SCAN with spin–orbit coupling": {"sign": "as of electrons", "Hall_density_1e22_per_cm3": 0.343, "Hall_density_per_atom": 0.0786, "Hall_mobility_for_each_nm_of_path_cm2_V_s": 1.75}}, "by_band_in_r²SCAN_for_equal_paths": {"about": "The bands near the Fermi level, upwards in energy, but for those with next to no part. Two that a screw axis sticks together on a face of the zone count as one.", "bands": [{"percent_of_the_conductivity": 7.3, "part_of_the_mean_Hall_coefficient_1e-10_m3_C": 12.4}, {"percent_of_the_conductivity": 17.1, "part_of_the_mean_Hall_coefficient_1e-10_m3_C": 20.2}, {"percent_of_the_conductivity": 21.1, "part_of_the_mean_Hall_coefficient_1e-10_m3_C": 21.0}, {"percent_of_the_conductivity": 54.5, "part_of_the_mean_Hall_coefficient_1e-10_m3_C": -70.2}]}, "magnetoresistance": {"about": "The rise of the resistivity in a field, in % and to no finer than 0.001, for equal paths. It depends only on the field times the path. A mean is over fields and currents along x, y and z. These values have no lab check.", "transverse_mean": {"r²SCAN": {"100 T nm": 2.7, "1000 T nm": 130.0}, "PBEsol": {"100 T nm": 1.7, "1000 T nm": 87.0}, "LAK": {"100 T nm": 4.8, "1000 T nm": 210.0}, "HSE06": {"100 T nm": 3.8, "1000 T nm": 180.0}, "r²SCAN with spin–orbit coupling": {"100 T nm": 2.5, "1000 T nm": 130.0}}, "longitudinal_mean": {"r²SCAN": {"100 T nm": 0.24, "1000 T nm": 2.1}, "PBEsol": {"100 T nm": 0.13, "1000 T nm": 1.9}, "LAK": {"100 T nm": 0.44, "1000 T nm": 2.3}, "HSE06": {"100 T nm": 0.33, "1000 T nm": 2.1}, "r²SCAN with spin–orbit coupling": {"100 T nm": 0.14, "1000 T nm": 1.5}}}, "Fermi_surface": {"r²SCAN": {"rho_lambda_1e-16_ohm_m2": 103.0, "mean_speed_1e5_m_s": 6.04, "ballistic_conductance_1e15_S_m2": {"(001)": 0.0709, "(110)": 0.0728, "(111)": 0.0741}}, "PBEsol": {"rho_lambda_1e-16_ohm_m2": 61.6, "mean_speed_1e5_m_s": 6.78, "ballistic_conductance_1e15_S_m2": {"(001)": 0.118, "(110)": 0.121, "(111)": 0.124}}, "LAK": {"rho_lambda_1e-16_ohm_m2": 196.0, "mean_speed_1e5_m_s": 4.74, "ballistic_conductance_1e15_S_m2": {"(001)": 0.0372, "(110)": 0.0383, "(111)": 0.0387}}, "HSE06": {"rho_lambda_1e-16_ohm_m2": 156.0, "mean_speed_1e5_m_s": 5.66, "ballistic_conductance_1e15_S_m2": {"(001)": 0.0469, "(110)": 0.0481, "(111)": 0.0487}}, "r²SCAN with spin–orbit coupling": {"rho_lambda_1e-16_ohm_m2": 104.0, "mean_speed_1e5_m_s": 5.97, "ballistic_conductance_1e15_S_m2": {"(001)": 0.0708, "(110)": 0.0718, "(111)": 0.0732}}}, "at_0_K": {"Hall_coefficient_1e-10_m3_C": {"r²SCAN": {"equal_mean_free_paths": -17.0, "equal_relaxation_times": -27.0}, "PBEsol": {"equal_mean_free_paths": -8.84, "equal_relaxation_times": -13.2}, "LAK": {"equal_mean_free_paths": -42.4, "equal_relaxation_times": -62.8}, "HSE06": {"equal_mean_free_paths": -31.2, "equal_relaxation_times": -49.3}, "r²SCAN with spin–orbit coupling": {"equal_mean_free_paths": -18.5, "equal_relaxation_times": -34.2}}, "largest_change_of_a_component_with_finer_meshes_and_sheets_in_r²SCAN": {"equal_mean_free_paths": {"1e-10_m3_C": 0.012, "percent_of_the_largest_component": 0.1}, "equal_relaxation_times": {"1e-10_m3_C": 0.079, "percent_of_the_largest_component": 0.3}}}, "copper_calculated_likewise": {"Hall_coefficient_at_295_K_1e-10_m3_C": {"with_the_phonons'_scattering": {"r²SCAN": -0.399, "PBEsol": -0.389, "RPBE": -0.477}, "equal_mean_free_paths": {"r²SCAN": -0.357, "PBEsol": -0.358, "LAK": -0.35, "HSE06": -0.375}, "equal_relaxation_times": {"r²SCAN": -0.452, "PBEsol": -0.453, "LAK": -0.444, "HSE06": -0.472}}, "transverse_magnetoresistance_at_100_T_nm_percent": {"r²SCAN": 0.027, "PBEsol": 0.027, "LAK": 0.027, "HSE06": 0.028}}, "structure_in_r²SCAN": {"conventional_cell": {"lengths_A": [5.6825, 5.6825, 5.6825], "angles_deg": [90.0, 90.0, 90.0]}, "primitive_vectors_A": [[0.0, 2.8412, 2.8412], [2.8412, 0.0, 2.8412], [2.8412, 2.8412, 0.0]], "fractional_sites": [["Y", 0.0, 0.0, 0.0], ["P", 0.5, 0.5, 0.5]]}, "notes_on_the_results": {"doubts": ["In LAK and HSE06 its Fermi surface is small, so a slight shift of its bands or slight doping could change these values greatly.", "In r²SCAN its bands' parts of the mean Hall coefficient for equal paths nearly cancel, so unequal scattering could change even its sign."]}, "run_times": ["r²SCAN relaxation of the crystal, with a search for lower electronic states, in our DFT code (2 atoms): 89 s on 32 vCPUs (Intel Xeon).", "r²SCAN Fermi sheets at 295 K, with their orbits in a magnetic field, in our DFT code (2 atoms): 28 s on 16 vCPUs (AMD EPYC).", "r²SCAN Fermi sheets at 0 K, with their orbits in a magnetic field, in our DFT code, 2 runs (2 atoms): 9 to 11 s each on 16 vCPUs (AMD EPYC, Intel Xeon).", "PBEsol Fermi sheets at 295 K, with their orbits in a magnetic field, in our DFT code (2 atoms): 32 s on 16 vCPUs (Intel Xeon).", "PBEsol Fermi sheets at 0 K, with their orbits in a magnetic field, in our DFT code (2 atoms): 6 s on 16 vCPUs (AMD EPYC).", "LAK Fermi sheets at 295 K, with their orbits in a magnetic field, in our DFT code (2 atoms): 18 s on 16 vCPUs (AMD EPYC).", "LAK Fermi sheets at 0 K, with their orbits in a magnetic field, in our DFT code (2 atoms): 24 s on 16 vCPUs (Intel Xeon).", "HSE06 Fermi sheets at 295 K, with their orbits in a magnetic field, in our DFT code (2 atoms): 21 s on 16 vCPUs (Intel Xeon).", "HSE06 Fermi sheets at 0 K, with their orbits in a magnetic field, in our DFT code (2 atoms): 25 s on 16 vCPUs (Intel Xeon).", "r²SCAN with spin–orbit coupling Fermi sheets at 295 K, with their orbits in a magnetic field, in our DFT code (2 atoms): 29 s on 16 vCPUs (AMD EPYC).", "r²SCAN with spin–orbit coupling Fermi sheets at 0 K, with their orbits in a magnetic field, in our DFT code (2 atoms): 14 s on 16 vCPUs (Intel Xeon).", "r²SCAN phonons and their Hall coefficient, in our DFT code (2 atoms): 558 s on 32 vCPUs (Intel Xeon).", "PBEsol relaxation of the crystal, with a search for lower electronic states, in our DFT code (2 atoms): 11 s on 32 vCPUs (AMD EPYC).", "PBEsol phonons and their Hall coefficient, in our DFT code (2 atoms): 707 s on 32 vCPUs (Intel Xeon).", "RPBE relaxation of the crystal, with a search for lower electronic states, in our DFT code (2 atoms): 12 s on 32 vCPUs (AMD EPYC).", "RPBE phonons and their Hall coefficient, in our DFT code (2 atoms): 381 s on 32 vCPUs (Intel Xeon)."]}